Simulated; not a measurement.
{"formula": "AgTeO2F", "space_group": "P2_1/m", "property": "orbital make-up of the electronic states", "method": {"name": "r²SCAN+rVV10, with Löwdin's projections of the states", "program": "our DFT code", "known_error": "In our tests on 61 crystals, our DFT code and VASP agreed within 0.05 eV on a centre and 1 point on a share nine times in ten, but another choice of orbitals often changes a share by 10 to 60% of itself, and typically moves a centre by 0.1 eV, or by 0.3 for an early metal's d and 0.7 for a metal's p."}, "notes": ["Our DFT code projects the states on free atoms' orbitals, made orthogonal by Löwdin's method, and our own script averages over energy, so counts and shares are approximate.", "A shell's centre is the mean energy of the middle 80% of its filled states, over all its element's atoms, and its marks are the means around their 10% and 90% points. Its count includes its share of the bonds, so a formally empty shell has one too.", "What a shell has below the lowest energy that is counted, as in the 2s bands of N, O and F, is left out, so its count can be short.", "Energies are from the valence-band top, and states are counted down to −12 eV, or −17 for Te 5s. A shell may have gaps between its marks, so its centre is a mean and needn't be a level. Weight in a distant band can pull a mark far out, and the centre too.", "The shares of the highest filled and the lowest empty state are means over any states that are degenerate with them. Those within 0.3 eV can differ, since a flatter band nearby can outweigh that state.", "These states are calculated without spin–orbit coupling, which would split Te 5p.", "The remaining notes are on the crystal's structure and ground state.", "r²SCAN+rVV10 puts Cu's and Ag's filled d levels too high, so such a compound's gap is typically 0.8 to 1.5 eV too narrow, and can close."], "caution": "Some of these results are doubtful; see the notes after them.", "values": {"filled_shells": {"Ag 4d": {"electrons_per_atom": 9.9, "centre_eV": -1.25, "lower_mark_eV": -3.1, "upper_mark_eV": -0.4}, "Te 5s": {"electrons_per_atom": 1.4, "centre_eV": -9.19, "lower_mark_eV": -11.8, "upper_mark_eV": -1.6}, "Te 5p": {"electrons_per_atom": 1.9, "centre_eV": -5.28, "lower_mark_eV": -8.0, "upper_mark_eV": -1.5}, "O 2p": {"electrons_per_atom": 5.0, "centre_eV": -3.74, "lower_mark_eV": -7.5, "upper_mark_eV": -0.9}, "F 2p": {"electrons_per_atom": 5.6, "centre_eV": -4.29, "lower_mark_eV": -6.1, "upper_mark_eV": -2.1}}, "shares_within_0.3_eV_of_the_valence_band_top_percent": {"Ag 4d": 61, "O 2p": 32, "F 2p": 4, "Te 5p": 1, "Te 5s": 1, "the rest": 1}, "shares_within_0.3_eV_of_the_conduction_band_bottom_percent": {"Te 5p": 34, "O 2p": 15, "F 2p": 2, "the rest": 48}, "shares_of_the_highest_filled_state_percent": {"Ag 4d": 63, "O 2p": 28, "F 2p": 7, "the rest": 1}, "shares_of_the_lowest_empty_state_percent": {"Te 5p": 34, "O 2p": 16, "F 2p": 1, "the rest": 49}}, "structure": {"cell": {"a": 5.474, "b": 4.066, "c": 7.017, "beta": 89.06}, "sites": [["Ag", "2e", 0.2242, 0.25, 0.118], ["Te", "2e", 0.2032, 0.25, 0.6109], ["O", "2e", 0.897, 0.25, 0.4299], ["O", "2e", 1.0034, 0.25, 0.8223], ["F", "2e", 0.4886, 0.25, 0.8188]], "relaxed_in": "r²SCAN+rVV10", "starting_structure": "a calculated one from the Alexandria database"}, "ground_state": {"method": "r²SCAN+rVV10", "program": "our DFT code", "energy_above_hull_meV_per_atom": 134, "magnetic_order": "none"}, "notes_on_the_results": {"notes": ["The rest of the states lies in shells that aren't named, such as most elements' outer s, or in no orbital, as between the atoms. At the conduction-band bottom it is so large that the named shells are a poor description. Most metals' empty p shells aren't projected on, so their neighbours' counts and shares take in part of that weight.", "The remaining notes are on the crystal's structure and ground state.", "The crystal's strongest bonds, judged by their lengths, formed layers before its relaxation, and now form a three-dimensional network."]}, "run_times": {"this_property": ["Our DFT code, r²SCAN+rVV10 single point with density of states (10 atoms, 120 k-points, 1,120-point k-mesh for the density of states): 19 s on 16 vCPUs (AMD EPYC)."]}}